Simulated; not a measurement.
{"formula": "RbAu2In2", "space_group": "C2/m", "property": "plasma frequency and Fermi velocity", "method": {"name": "r²SCAN", "program": "The DFT code and BoltzTraP2 26.3.1", "known_error": "In our tests on 28 metals, its plasma frequencies missed the measured ones by 13% in the median and were mostly too high, most of all in the magnets Fe and FeSn, at 1.7 and 2.6 times the measured."}, "notes": ["BoltzTraP2 interpolated the bands from 3007 irreducible k-points. The sums over the Fermi surface are at 300 K, without spin–orbit coupling. The plasma frequency is Drude's, unscreened. All electrons are taken to have one mean free path λ, which isn't calculated. Correlations that make electrons heavier are left out."], "values": {"plasma_frequency_eV": 4.52, "rms_fermi_velocity_1e5_m_per_s": 8.13, "resistivity_times_mean_free_path_1e-16_ohm_m2": 21.0, "lowest_plasma_frequency_eV": 3.71, "highest_plasma_frequency_eV": 4.91, "resistivity_times_mean_free_path_along_best_axis_1e-16_ohm_m2": 18.3, "resistivity_times_mean_free_path_along_worst_axis_1e-16_ohm_m2": 28.4}, "structure": {"cell": {"a": 11.59, "b": 4.833, "c": 5.251, "beta": 109.58}, "sites": [["Rb", "2a", 0, 0, 0], ["Au", "4i", 0.2549, 0, 0.8349], ["In", "4i", 0.3497, 0, 0.4089]], "relaxed_in": "r²SCAN", "starting_structure": "a calculated one from the Alexandria database"}, "ground_state": {"method": "r²SCAN", "program": "dft", "energy_above_hull_meV_per_atom": 9, "magnetic_order": "none"}, "notes_on_the_results": {"notes": ["The plasma frequency is 4.91 eV along b, 4.83 along c and 3.71 normal to the bc plane, with a root mean square of 4.52. On their own k-mesh, these sums have 0.33 states per eV and atom at the Fermi level.", "The resistivity times λ is 18.3 × 10⁻¹⁶ Ω m² along b, 18.9 along c and 28.4 normal to the bc plane, with a harmonic mean of 21.0."]}, "run_times": {"this_property": ["r²SCAN single point with band energies (5 atoms, 360 k-points, bands at 152 k-points): 23 s on 4 vCPUs (Intel Xeon).", "r²SCAN single point with band energies, 7 runs (5 atoms, 360 k-points): from 11 s to 31 s (both of those: bands at 320 k-points) on 16 vCPUs (Intel Xeon), summing to 2.4 min.", "BoltzTraP2, band interpolation and Boltzmann transport, 4 runs (5 atoms, 3 bands): from 10 s (152 irreducible k-points) to 66 s (3,007 irreducible k-points) on 4 vCPUs (Intel Xeon), summing to 1.7 min.", "Together these used 46 vCPU-minutes."]}}